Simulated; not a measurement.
{"formula": "Sc4GeS3", "space_group": "I4/mmm", "property": "Bader charges", "method": {"name": "r²SCAN, with Bader's analysis of the density", "program": "our DFT code", "known_error": "In our tests on over 100 crystals, our DFT code's and VASP's mean charges of an element differed by 0.01 e in the median, and by about 0.3 e at most, in perchlorates, where our DFT code's match a calculation with all the electrons."}, "notes": ["A Bader charge is not an oxidation state: in a salt it's usually smaller, and in an alloy it also counts how the atoms share the space.", "Our own script averages the atoms' charges, and gives any maximum of the density on a bond between two like atoms of a non-metal or metalloid to those atoms.", "Electrons between the atoms, as in an electride, count as an atom's unless the density has a maximum there."], "structure": {"cell": {"a": 5.289, "c": 10.602}, "sites": [["Sc", "4c", 0, 0.5, 0], ["Sc", "4e", 0, 0, 0.2484], ["Ge", "2a", 0, 0, 0], ["S", "2b", 0, 0, 0.5], ["S", "4d", 0, 0.5, 0.25]], "relaxed_in": "r²SCAN", "starting_structure": "a calculated one from the Alexandria database"}, "values": {"mean_charges_e": {"Sc": 1.64, "Ge": -1.9, "S": -1.56}, "mean_basin_volumes_Å3": {"Sc": 10.9, "Ge": 28.8, "S": 25.3}}, "ground_state": {"method": "r²SCAN", "program": "our DFT code", "energy_above_hull_meV_per_atom": 0, "magnetic_order": "none"}, "run_times": {"this_property": ["Our DFT code, r²SCAN single point with Bader charges (8 atoms, 600 k-points): 14 s on 4 vCPUs (AMD EPYC)."]}}